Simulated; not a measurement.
{"material": "amorphous Ga₆₃Al₂₂Zn₁₅ oxide", "family": "amorphous oxide semiconductors", "design": {"base": "Ga", "second": "Zn", "second_percent": 15, "third": "Al", "third_percent": 22, "fourth": null, "fourth_percent": 0}, "nominal_atomic_percent": {"Al": 9.07, "Ga": 25.98, "O": 58.76, "Zn": 6.19}, "method": "One cell of this glass, which learned potentials quenched from the melt and DFT then relaxed. One cell's values scatter about the glass's. Springs kept the hot anions from pairing. So fast a quench leaves more disorder than a real glass has, and the composition may really crystallise or unmix. VASP then calculated the cells in r²SCAN+rVV10 at one k-point, without spin. A cell counts as relaxed if no force is over 0.15 eV/Å. A learned potential proposes how the ions follow a strain or a field, and directions in which it slides are pinned. That can leave one cell's modulus a fifth too high. The moduli are Voigt's averages, an upper bound. Neighbours are counted within 1.32 times the cation's usual distance to its three nearest anions, and their means are over the cations. The mean bond length averages each kind of bond's median. The formation energy is from the elements' crystals and molecules, whose runs had their own cutoff and k-meshes, with no correction. The electrons' responses are plain r²SCAN's. The spectrum is of independent electrons on a finer mesh, with the empty bands raised by HSE06's shift. Tauc's line is fitted where α is 30,000 to 200,000 per cm, and no gap is given where it ends well below the cells' lowest transitions. The index is at 633 nm, from ε∞ in a finite field, with that spectrum's dispersion.", "check_against_measurements": {"summary": "Against measurements on dense films and bulk glasses of oxides and oxynitrides, this method's mean error, and its root-mean-square error in a change, were: density 1% low and 5% (45 cases); Young's modulus 18% low and 21% (29 cases); index 1% high and 3% (34 cases); dielectric constant κ 3% low and 37% (76 cases); Tauc gap 13% low and 23% (31 cases, and 1 with no value). Over amorphous materials of all sorts, they were 1% high and 2% for 50 bond lengths, and 1% high and 13% for 53 coordination numbers. No formation energy or thermal conductivity was compared.", "properties": {"density": {"bar": "met", "least_change_taken_as_resolved": "12%"}, "Young's modulus": {"bar": "missed, with an error in a change of 21% (23% among films), against a bar of 11% and 64% for predicting no change", "least_change_taken_as_resolved": "26%"}, "refractive index": {"bar": "missed, with an error in a change of 4.1% among films, against a bar of 3.5% and 19% for predicting no change", "least_change_taken_as_resolved": "7%"}, "dielectric constant κ": {"bar": "missed, with an error in a change of 37% (45% among films), against a bar of 15% and 90% for predicting no change", "least_change_taken_as_resolved": "57%"}, "mean bond length": {"bar": "missed, with an error in a change of 2.7% among films, against a bar of 2% and 22% for predicting no change", "least_change_taken_as_resolved": "4%"}, "mean coordination number": {"bar": "missed, with an error in a change of 13% (15% among films), against a bar of 10% and 69% for predicting no change", "least_change_taken_as_resolved": "17%"}}}, "atoms_in_the_cell": {"Al": 9, "Ga": 25, "O": 57, "Zn": 6}, "density_g_per_cm3": 4.903, "youngs_modulus_gpa": 125.459, "mean_coordination": 4.525, "mean_bond_length_angstrom": 1.878, "formation_energy_ev_per_atom": -2.257, "static_dielectric_constant": 10.304, "refractive_index": 1.854, "bulk_modulus_gpa": 110.016, "shear_modulus_gpa": 47.887, "electronic_dielectric_constant": 3.347, "hse06_gap_between_levels_at_gamma_ev": 3.813, "failures": [], "structure_from_the_learned_potential": {"cubic_cell_side_angstrom": 10.392, "positions_angstrom": {"Al": [[2.873, 9.482, 7.948], [4.323, 5.822, 1.284], [0.094, 7.14, 4.079], [5.15, 8.657, 2.689], [7.286, 4.519, 4.892], [9.344, 2.895, 0.681], [6.907, 4.411, 0.409], [8.19, 8.132, 9.179], [7.427, 8.052, 4.245]], "Ga": [[0.592, 8.872, 0.255], [4.292, 1.759, 9.221], [7.484, 6.1, 2.501], [7.6, 0.933, 4.239], [9.546, 3.347, 3.505], [9.024, 6.459, 6.614], [8.416, 9.214, 1.767], [4.965, 2.305, 4.114], [8.464, 9.708, 6.575], [9.591, 2.212, 6.261], [5.63, 0.756, 7.009], [2.039, 6.663, 6.529], [8.121, 0.923, 9.227], [1.001, 10.143, 5.106], [1.239, 5.301, 1.611], [0.558, 0.925, 2.301], [4.054, 9.633, 5.271], [9.548, 5.81, 9.987], [2.479, 7.941, 3.071], [4.694, 3.968, 6.633], [0.975, 1.33, 9.122], [6.286, 1.241, 1.226], [3.19, 2.785, 1.489], [5.551, 6.252, 8.715], [1.913, 3.535, 7.61]], "O": [[7.061, 0.278, 5.937], [7.582, 0.047, 0.58], [1.313, 6.36, 3.068], [9.806, 1.472, 10.079], [1.203, 9.879, 9.105], [8.313, 2.061, 7.698], [0.084, 3.925, 1.782], [0.228, 3.409, 5.005], [5.116, 9.886, 1.313], [8.156, 5.643, 0.808], [8.888, 7.164, 3.445], [1.741, 5.317, 7.83], [2.518, 2.523, 9.129], [6.522, 4.732, 9.127], [2.944, 4.634, 1.263], [3.566, 9.444, 3.448], [8.15, 4.874, 6.419], [1.343, 1.098, 3.933], [4.213, 6.325, 9.984], [9.815, 0.315, 5.869], [6.858, 7.956, 2.255], [5.678, 8.622, 4.473], [10.236, 9.772, 1.706], [8.562, 9.645, 8.386], [4.75, 2.243, 0.575], [2.167, 8.497, 1.158], [2.979, 3.597, 6.109], [6.465, 7.824, 9.144], [8.18, 8.001, 5.95], [3.708, 10.344, 9.362], [6.21, 0.69, 8.895], [9.355, 1.89, 2.344], [6.668, 6.222, 4.424], [5.844, 5.059, 1.647], [4.965, 5.757, 7.031], [9.026, 6.754, 8.431], [7.489, 2.755, 0.582], [4.615, 9.51, 7.111], [0.265, 6.625, 5.78], [3.486, 2.912, 3.287], [0.657, 2.215, 7.459], [5.723, 3.699, 5.11], [4.606, 1.056, 5.366], [9.176, 8.136, 0.242], [8.261, 2.525, 4.89], [2.344, 9.993, 6.293], [4.15, 7.146, 2.413], [2.009, 1.375, 1.171], [6.282, 1.559, 3.06], [8.132, 4.51, 3.342], [2.469, 7.778, 7.958], [0.836, 6.332, 0.121], [0.931, 8.663, 4.055], [9.448, 4.035, 9.59], [3.107, 7.159, 5.125], [8.132, 9.703, 3.609], [5.035, 2.509, 7.7]], "Zn": [[2.029, 2.805, 4.613], [5.529, 9.421, 9.748], [8.015, 3.88, 8.167], [3.182, 10.125, 0.968], [4.964, 6.759, 5.193], [2.4, 6.443, 9.346]]}}, "structure_relaxed_by_dft": {"cubic_cell_side_angstrom": 10.367, "positions_angstrom": {"Al": [[2.854, 9.459, 7.937], [4.311, 5.813, 1.291], [0.086, 7.128, 4.068], [5.135, 8.646, 2.68], [7.291, 4.454, 4.876], [9.321, 2.894, 0.684], [6.866, 4.385, 0.414], [8.167, 8.126, 9.148], [7.406, 8.034, 4.234]], "Ga": [[0.605, 8.775, 0.26], [4.322, 1.76, 9.198], [7.443, 6.076, 2.503], [7.616, 0.951, 4.213], [9.542, 3.339, 3.51], [8.992, 6.438, 6.59], [8.396, 9.153, 1.766], [4.944, 2.301, 4.081], [8.44, 9.697, 6.55], [9.577, 2.219, 6.276], [5.619, 0.768, 6.986], [2.038, 6.638, 6.511], [8.116, 0.922, 9.228], [1.003, 10.137, 5.085], [1.227, 5.297, 1.602], [0.53, 0.907, 2.273], [4.049, 9.609, 5.262], [9.509, 5.817, 9.967], [2.482, 7.915, 3.09], [4.684, 3.975, 6.602], [1.018, 1.311, 9.174], [6.279, 1.225, 1.219], [3.162, 2.786, 1.44], [5.536, 6.247, 8.683], [1.903, 3.518, 7.612]], "O": [[7.039, 0.294, 5.907], [7.579, 0.029, 0.575], [1.301, 6.331, 3.073], [9.796, 1.466, 10.088], [1.202, 9.818, 9.092], [8.291, 2.054, 7.695], [0.105, 3.885, 1.784], [0.237, 3.402, 5.025], [5.105, 9.868, 1.305], [8.119, 5.607, 0.807], [8.866, 7.163, 3.409], [1.704, 5.303, 7.826], [2.547, 2.543, 9.139], [6.492, 4.714, 9.106], [2.93, 4.642, 1.23], [3.562, 9.444, 3.43], [8.125, 4.848, 6.409], [1.343, 1.108, 3.895], [4.213, 6.33, 9.971], [9.775, 0.34, 5.815], [6.824, 7.934, 2.245], [5.663, 8.603, 4.461], [10.215, 9.71, 1.693], [8.557, 9.631, 8.363], [4.757, 2.255, 0.582], [2.186, 8.458, 1.18], [2.958, 3.616, 6.096], [6.448, 7.818, 9.106], [8.157, 7.986, 5.928], [3.683, 10.33, 9.343], [6.187, 0.704, 8.89], [9.296, 1.87, 2.366], [6.673, 6.195, 4.416], [5.814, 5.021, 1.66], [4.932, 5.769, 7.0], [8.993, 6.746, 8.403], [7.478, 2.739, 0.563], [4.609, 9.491, 7.108], [0.263, 6.609, 5.762], [3.463, 2.906, 3.243], [0.675, 2.167, 7.476], [5.692, 3.709, 5.065], [4.572, 1.069, 5.352], [9.137, 8.074, 0.24], [8.219, 2.565, 4.908], [2.334, 9.977, 6.286], [4.157, 7.122, 2.431], [1.969, 1.372, 1.118], [6.278, 1.558, 3.047], [8.128, 4.495, 3.319], [2.485, 7.75, 7.938], [0.826, 6.371, 0.127], [0.923, 8.647, 4.046], [9.458, 4.028, 9.572], [3.103, 7.159, 5.099], [8.112, 9.676, 3.599], [5.043, 2.523, 7.669]], "Zn": [[2.04, 2.801, 4.599], [5.494, 9.393, 9.706], [8.001, 3.875, 8.161], [3.167, 10.101, 0.985], [4.956, 6.721, 5.146], [2.402, 6.41, 9.321]]}}, "run_times": ["melt and quench on the learned potential PET-MAD-S 1.6 (with VASP's single points, to correct its pressure), 6 runs (97 to 102 atoms): 2,167 to 5,171 s each on 16 vCPUs (AMD EPYC, Intel Xeon).", "r²SCAN+rVV10 relaxation in VASP, 6 runs (97 to 102 atoms): 593 to 1,392 s each on 16 vCPUs (AMD EPYC, Intel Xeon).", "r²SCAN response to a field in VASP, 4 runs (97 to 102 atoms): 2,053 to 2,531 s each on 16 vCPUs (AMD EPYC).", "r²SCAN+rVV10 force constants in VASP, 4 runs (97 to 102 atoms): 928 to 1,431 s each on 16 vCPUs (AMD EPYC, Intel Xeon).", "r²SCAN+rVV10 elastic constants in VASP, 6 runs (97 to 102 atoms): 1,405 to 2,162 s each on 16 vCPUs (AMD EPYC, Intel Xeon).", "HSE06 levels in VASP, 4 runs (97 to 102 atoms): 212 to 717 s each on 16 vCPUs (AMD EPYC).", "r²SCAN optical spectrum in VASP, 4 runs (97 to 102 atoms): 1,361 to 2,135 s each on 16 vCPUs (AMD EPYC, Intel Xeon)."]}